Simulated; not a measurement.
{"formula": "Cu7Ag", "space_group": "C2/m", "property": "Bader charges", "method": {"name": "r²SCAN, with Bader's analysis of the density", "program": "our DFT code", "known_error": "In our tests on over 100 crystals, our DFT code's and VASP's mean charges of an element differed by 0.01 e in the median, and by about 0.3 e at most, in perchlorates, where our DFT code's match a calculation with all the electrons."}, "notes": ["Sites are numbered by element in the order of the structure's list, and are given only where an element's atoms differ by 0.05 e or more.", "A Bader charge is not an oxidation state: in a salt it's usually smaller, and in an alloy it also counts how the atoms share the space.", "Our own script averages the atoms' charges, and gives any maximum of the density on a bond between two like atoms of a non-metal or metalloid to those atoms.", "Electrons between the atoms, as in an electride, count as an atom's unless the density has a maximum there."], "values": {"mean_charges_e": {"Cu": 0.03, "Ag": -0.18}, "charges_of_unlike_sites_e": {"Cu1": 0.0, "Cu2": 0.05, "Cu3": 0.01, "Cu4": 0.03}, "mean_basin_volumes_Å3": {"Cu": 11.7, "Ag": 15.4}}, "structure": {"cell": {"a": 8.188, "b": 3.639, "c": 7.301, "beta": 116.2}, "sites": [["Cu", "2a", 0, 0, 0], ["Cu", "4i", 0.2451, 0, 0.363], ["Cu", "4i", 0.2523, 0, 0.883], ["Cu", "4i", 0.4981, 0, 0.7613], ["Ag", "2c", 0, 0, 0.5]], "relaxed_in": "r²SCAN", "starting_structure": "a calculated one from the Open Quantum Materials Database"}, "ground_state": {"method": "r²SCAN", "program": "our DFT code", "energy_above_hull_meV_per_atom": 56, "magnetic_order": "none"}, "notes_on_the_results": {"notes": ["The remaining notes are on the crystal's structure and ground state.", "Another structure of this formula, one from OQMD in space group Pmmm, lies 5 meV per atom below the crystal."]}, "run_times": {"this_property": ["Our DFT code, r²SCAN single point with Bader charges (8 atoms, 980 k-points): 19 s on 16 vCPUs (AMD EPYC)."]}}